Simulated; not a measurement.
{"formula": "MnSc3Se6", "space_group": "R3", "property": "magnetic ground state among collinear orders", "method": {"name": "r²SCAN", "program": "dft", "known_error": "On metals of V to Ni other than oxides and halides in our tests, it told rightly whether a magnet has a net moment or is an antiferromagnet in 82 of 96, made strong magnets' net moments 14% too large on average, and gave moments to 13 of 22 that have no magnetic order. Its competing phases and elements may have used any of our builds. Put on one zero, their energies agreed within 0.13 meV per atom in nine of ten, but about one magnetic run in fifty ended in another state."}, "notes": ["The moments are spins alone, and a site's is that within a sphere whose radius is about 0.4 of its atom's shortest bond.", "A label such as Sc1 counts that element's sites, in the structure's order.", "The polarisation is averaged over about 0.1 eV.", "Without a U, r²SCAN can turn an insulating sulfide or selenide with moments into a metal, as r²SCAN did GaV₄S₈ in our tests, though most such metals had no gap in HSE06 either.", "r²SCAN can give a metal moments that are too large, or that the real one lacks, and can choose the wrong order."], "caution": "Some of these results are doubtful; see the notes after them.", "values": {"magnetic_order": "ferromagnetic", "kind_of_order_is_decided_in_this_method": true, "net_moment_μB_per_formula_unit": 4.0, "magnetisation_T": 0.2, "site_moments_μB": {"Mn": 4.01, "Sc1": 0.04, "Sc2": 0.06, "Se1": -0.05, "Se2": -0.05}, "spin_polarisation_at_fermi_level_percent": 99, "whole_band_gap_of_the_insulating_spin_eV": 1.47, "list_of_orders": [{"order": "parallel spins", "energy_meV_per_magnetic_atom": 0}, {"order": "spins opposed in 2/3 of the Mn–Mn pairs at 6.67 Å and 2/3 at 7.22 Å", "energy_meV_per_magnetic_atom": 30}, {"order": "spins opposed in 1/3 of the Mn–Mn pairs at 6.67 Å and 1/6 at 7.22 Å", "energy_meV_per_magnetic_atom": 31}, {"order": "spins opposed in none of the Mn–Mn pairs at 6.67 Å and all at 7.22 Å", "energy_meV_per_magnetic_atom": 57}]}, "structure": {"cell": {"a": 6.673, "c": 18.304}, "sites": [["Mn", "3a", 0, 0, 0], ["Sc", "3a", 0, 0, 0.1867], ["Sc", "3a", 0, 0, 0.4995], ["Sc", "3a", 0, 0, 0.6862], ["Se", "9b", 0.003, 0.6917, 0.0912], ["Se", "9b", 0.0109, 0.3539, 0.2602]], "relaxed_in": "r²SCAN", "starting_structure": "a calculated one from the Alexandria database"}, "ground_state": {"method": "r²SCAN", "program": "dft", "energy_above_hull_meV_per_atom": 92}, "notes_on_the_results": {"notes": ["By their coarse meshes of k-points, the list's energies can be several meV off.", "This is the lowest state found from seven collinear starts. The list's distances and energies, per Mn, are from rougher runs with fewer k-points, on the structure relaxed from parallel spins. With the full k-points, and relaxed only where that promised a gain, the best other state lies 28 meV per Mn higher. The list leaves out further states, from +62 up.", "The Mn ions lie on a symmetry axis and, by a rough count from the net moment, may have their d level partly filled. Uniform strains that split it led to no clearly lower state, but no run started from a Jahn–Teller distortion that alternates from ion to ion. So r²SCAN could have missed a gap that needs such a distortion, or an order of the orbitals or charges.", "It is a half-metal, with its gap in the minority spin."]}}